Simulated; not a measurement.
{"material": "NbO on CdZnTe₂(001)", "family": "metallic compounds on III–V and II–VI semiconductors", "design": {"semiconductor": "CdZnTe2", "face": "(001)", "contact": "NbO"}, "name": "NbO on CdZnTe₂(001)", "semiconductor": "CdZnTe2", "semiconductor_face": "(001)", "contact": "NbO", "contact_structure": "relaxed from COD 1010410", "contact_space_group": "Pm-3m", "spin": "none, so any magnetic order is left out", "terminating_element": null, "segregated_element": null, "method": "Periodic cells of alternating semiconductor and contact, each with two interfaces and its own orientation of the contact, which takes the strain. The learned potential PET-MAD chose each cell's endings and arrangement. Our DFT code then relaxed all but the semiconductor's middle in r²SCAN (PAW, 480 eV). A barrier joins r²SCAN's Fermi level to the bulk's HSE06 band edges through the electrostatic potential in that middle, with spin–orbit coupling in the valence edge. It and the interface energy are means of the cell's two interfaces. The interface energy is against the bulk semiconductor and the strained contact, whose strain energy is the learned potential's, at the chemical potentials given, which are in the middle of any range that is left free, and against the pure element for any added atoms. That with no reservoir has each cell at the potentials that favour it least, of those that the two crystals allow with the difference between the two mixed elements held as given. A relaxation has settled once its forces are under 0.12 eV/Å and the next step promises under 0.03 eV, or once they are under 0.35 eV/Å and two steps have gained under 0.03 eV.", "check_against_measurements": {"summary": "This method failed its comparison with measurements on such contacts. Against 47 published barriers of cleanly laid contacts on III–V crystals, nearly all pure metals and two on an antimony-covered face, it was 0.30 eV off (root mean square), and 0.19 eV too low on average. The difference between two contacts on one crystal was 0.22 eV off, which is worse than the 0.17 eV of predicting none, though the difference between two semiconductors under one metal did beat that. These compounds, the ordered alloys and interface energies are unchecked. So these values are this method's, and aren't known to be a real contact's.", "properties": {}}, "notes": ["every interface is clean and at 0 K; the search lets the outer 3 to 4 Å of each crystal mix, which for a reactive metal can take up most or all of the contact, as that may be only 11 Å thick", "the search is short and can miss the lowest arrangement, and the barriers have no image lowering or band bending", "the k-mesh is shifted to leave out the zone's centre, so states at a band's very edge aren't sampled; a negative barrier means that the Fermi level lies in the band, and its size is rough", "VASP supplied the band edges' small steps from the k-mesh to the true extrema, and the spin–orbit shift", "the two mixed elements' chemical potentials differ as the energies of formation of CdTe and ZnTe do, or as nearly as the contact allows", "CdZnTe₂ is an ordered crystal, which stands for the alloy with equal parts", "a parent compound's calculated gap is 0.2 to 0.4 eV too narrow, so this crystal's is probably narrower than the real alloy's", "the comparison with measurements above has no II–VI crystal; in a separate one, electron barriers on ZnS, ZnTe and CdTe were nearly 0.4 eV too low"], "caution": "Some of these results are doubtful; see the notes after them.", "electron_barrier_eV": 0.97, "hole_barrier_eV": 0.51, "hse06_band_gap_eV": 1.48, "interface_energy_J_per_m2": -0.34, "interface_energy_with_no_reservoir_J_per_m2": 1.83, "values_are": "means over the cells", "cells_without_a_result": 0, "barrier_standard_error_eV": 0.5, "barrier_standard_error_is": "from the difference between a cell's two interfaces", "chemical_potentials_against_the_elements_eV": {"Cd": -0.56, "Zn": -0.56, "Te": -0.56, "Nb": -2.22, "O": -2.22}, "cells": [{"contact_face": "(110)", "contact_strains_percent": [5.9, -0.1], "area_angstrom2": 79.8, "formula": "Cd16Nb34O40Te36Zn16", "electron_barrier_eV": 0.91, "hole_barrier_eV": 0.56, "interface_energy_J_per_m2": -0.04, "rough_electron_barriers_at_the_semiconductors_upper_and_lower_faces_from_the_field_in_its_middle_eV": [1.92, -0.09], "k_mesh": [4, 2, 1], "largest_force_eV_per_angstrom": 0.076, "relaxation_settled": true, "thickest_mixed_layer_angstrom": 1.3, "contact_atoms": 74, "contact_atoms_over_3.6_angstrom_from_the_semiconductors": 45, "structure_from_the_learned_potential": {"lattice_angstrom": [[4.468, 4.468, 0.0], [-8.936, 8.936, 0.0], [3.418, 0.907, 40.727]], "species": ["Nb", "O", "O", "O", "Nb", "Nb", "O", "Nb", "Nb", "O", "O", "Nb", "O", "O", "O", "Nb", "Nb", "Nb", "O", "O", "O", "Nb", "Te", "Te", "Te", "O", "Cd", "Cd", "Cd", "Cd", "Te", "Te", "Te", "Te", "Zn", "Zn", "Zn", "Zn", "Te", "Te", "Te", "Te", "Cd", "Cd", "Cd", "Cd", "Te", "Te", "Te", "Te", "Zn", "Zn", "Zn", "Zn", "Te", "Te", "Te", "Te", "Cd", "Cd", "Cd", "Cd", "Te", "Te", "Te", "Te", "Zn", "Zn", "Zn", "Zn", "Te", "Te", "Te", "Te", "Cd", "Cd", "Cd", "Cd", "Te", "Te", "Te", "Te", "Zn", "Zn", "Te", "Te", "Zn", "Zn", "Te", "Te", "Te", "O", "O", "O", "Nb", "Nb", "Nb", "Nb", "Nb", "Nb", "O", "O", "O", "O", "O", "O", "Nb", "Nb", "Nb", "O", "O", "O", "Nb", "Nb", "Nb", "O", "O", "O", "Nb", "Nb", "Nb", "O", "O", "O", "Nb", "Nb", "Nb", "O", "O", "O", "Nb", "Nb", "Nb", "O", "O", "O", "Nb", "Nb", "Nb", "O", "O", "O"], "cartesian_positions_angstrom": [[-7.062, 9.424, -16.983], [-0.303, 7.145, -16.905], [-3.274, 10.092, -16.93], [2.646, 4.168, -16.926], [-3.976, 6.385, -16.893], [-1.005, 3.402, -16.889], [-5.947, 10.431, -15.606], [-0.654, 0.943, -15.582], [-6.488, 6.786, -15.578], [-8.058, 8.325, -15.553], [-5.085, 5.323, -15.533], [-4.532, 8.892, -15.53], [-2.113, 2.365, -15.51], [-2.981, 7.474, -15.493], [0.015, 4.443, -15.492], [1.446, 2.89, -15.503], [-3.557, 3.928, -15.447], [-1.527, 5.931, -15.429], [-2.512, 4.896, -14.146], [-5.82, 8.123, -14.144], [0.67, 1.565, -14.094], [-7.591, 8.717, -13.405], [-3.377, 10.303, -13.242], [-0.308, 7.194, -13.154], [2.827, 4.11, -12.964], [-6.943, 9.277, -11.86], [1.855, 6.319, -11.414], [-2.007, 7.543, -10.852], [2.242, 2.257, -10.8], [-2.224, 10.327, -10.642], [-0.217, 2.273, -9.494], [-4.347, 6.719, -9.382], [-4.464, 11.21, -9.172], [0.111, 6.644, -9.18], [0.045, 8.96, -7.834], [-4.489, 8.915, -7.813], [-0.007, 0.128, -7.857], [-0.024, 4.376, -7.836], [-2.234, 8.936, -6.376], [-6.702, 8.936, -6.376], [2.234, 4.468, -6.376], [-2.234, 4.468, -6.376], [-2.234, 6.702, -4.653], [-6.702, 6.702, -4.653], [2.234, 2.234, -4.653], [2.234, 6.702, -4.653], [0.0, 6.702, -2.929], [-4.468, 6.702, -2.929], [-4.468, 11.169, -2.929], [0.0, 2.234, -2.929], [0.0, 8.936, -1.464], [-4.468, 8.936, -1.464], [0.0, 0.0, -1.464], [0.0, 4.468, -1.464], [-2.234, 8.936, 0.0], [-6.702, 8.936, 0.0], [2.234, 4.468, 0.0], [-2.234, 4.468, 0.0], [-2.234, 6.702, 1.724], [-6.702, 6.702, 1.724], [2.234, 2.234, 1.724], [2.234, 6.702, 1.724], [0.0, 6.702, 3.447], [-4.468, 6.702, 3.447], [-4.468, 11.169, 3.447], [0.0, 2.234, 3.447], [0.0, 8.936, 4.912], [-4.468, 8.936, 4.912], [0.0, 0.0, 4.912], [0.0, 4.468, 4.912], [-2.234, 8.936, 6.376], [-6.702, 8.936, 6.376], [2.234, 4.468, 6.376], [-2.234, 4.468, 6.376], [-2.336, 6.744, 8.076], [-6.77, 6.749, 8.181], [2.228, 2.206, 8.165], [2.314, 6.769, 8.176], [-0.081, 6.059, 9.6], [-4.433, 6.137, 9.756], [-4.468, 10.816, 9.864], [0.019, 2.237, 9.936], [3.938, 4.29, 10.458], [-3.295, 6.795, 11.906], [-0.736, 7.464, 11.907], [2.361, 4.064, 12.549], [0.356, 5.495, 13.21], [-0.546, 1.356, 13.552], [-1.503, 3.686, 14.132], [-7.164, 9.422, 14.177], [-4.432, 6.675, 14.229], [0.81, 5.875, 15.132], [-2.068, 8.763, 15.152], [-5.063, 11.76, 15.228], [-1.08, 9.806, 16.418], [-3.124, 7.775, 16.416], [-4.01, 12.796, 16.437], [-6.117, 10.738, 16.446], [1.852, 6.867, 16.475], [-0.167, 4.809, 16.483], [3.402, 5.389, 16.504], [1.303, 3.286, 16.512], [-2.519, 11.33, 16.533], [0.444, 8.383, 16.547], [-1.692, 6.241, 16.549], [-4.64, 9.22, 16.537], [2.379, 4.326, 17.87], [-3.62, 10.31, 17.892], [-0.601, 7.282, 17.899], [-1.372, 3.584, 17.912], [-4.334, 6.551, 17.905], [-7.322, 9.544, 17.931], [-6.158, 10.706, 19.297], [-0.269, 4.658, 19.4], [-3.297, 7.609, 19.401], [1.244, 3.204, 19.432], [-1.73, 6.191, 19.448], [-4.716, 9.167, 19.431], [-8.482, 8.376, 19.3], [-2.441, 2.491, 19.4], [-5.399, 5.504, 19.399], [-0.98, 0.979, 19.432], [-3.976, 3.946, 19.453], [-6.95, 6.931, 19.432], [0.064, 2.16, 20.855], [-2.852, 5.073, 20.851], [-5.76, 7.975, 20.836], [-5.096, 11.788, 20.848], [0.884, 5.804, 20.871], [-2.114, 8.792, 20.854], [-8.482, 8.384, 22.392], [-2.408, 2.522, 22.33], [-5.393, 5.5, 22.279], [-0.981, 0.98, 22.29], [-3.962, 3.95, 22.276], [-6.946, 6.936, 22.259], [-6.159, 10.72, 22.367], [-0.294, 4.641, 22.314], [-3.275, 7.608, 22.252], [1.244, 3.213, 22.279], [-1.723, 6.191, 22.27], [-4.727, 9.156, 22.258]]}, "structure_relaxed_in_r2scan": {"lattice_angstrom": [[4.468, 4.468, 0.0], [-8.936, 8.936, 0.0], [3.342, 1.121, 40.635]], "species": ["Nb", "O", "O", "O", "Nb", "Nb", "O", "Nb", "Nb", "O", "O", "Nb", "O", "O", "O", "Nb", "Nb", "Nb", "O", "O", "O", "Nb", "Te", "Te", "Te", "O", "Cd", "Cd", "Cd", "Cd", "Te", "Te", "Te", "Te", "Zn", "Zn", "Zn", "Zn", "Te", "Te", "Te", "Te", "Cd", "Cd", "Cd", "Cd", "Te", "Te", "Te", "Te", "Zn", "Zn", "Zn", "Zn", "Te", "Te", "Te", "Te", "Cd", "Cd", "Cd", "Cd", "Te", "Te", "Te", "Te", "Zn", "Zn", "Zn", "Zn", "Te", "Te", "Te", "Te", "Cd", "Cd", "Cd", "Cd", "Te", "Te", "Te", "Te", "Zn", "Zn", "Te", "Te", "Zn", "Zn", "Te", "Te", "Te", "O", "O", "O", "Nb", "Nb", "Nb", "Nb", "Nb", "Nb", "O", "O", "O", "O", "O", "O", "Nb", "Nb", "Nb", "O", "O", "O", "Nb", "Nb", "Nb", "O", "O", "O", "Nb", "Nb", "Nb", "O", "O", "O", "Nb", "Nb", "Nb", "O", "O", "O", "Nb", "Nb", "Nb", "O", "O", "O", "Nb", "Nb", "Nb", "O", "O", "O"], "cartesian_positions_angstrom": [[-7.007, 9.202, -16.948], [-0.298, 6.978, -16.86], [-3.301, 9.936, -16.893], [2.657, 3.98, -16.868], [-4.009, 6.245, -16.871], [-1.04, 3.262, -16.864], [-5.967, 10.251, -15.548], [-0.692, 0.788, -15.536], [-6.496, 6.579, -15.534], [-8.049, 8.167, -15.508], [-5.082, 5.166, -15.489], [-4.53, 8.715, -15.494], [-2.113, 2.195, -15.462], [-3.01, 7.291, -15.458], [0.025, 4.259, -15.449], [1.434, 2.741, -15.476], [-3.521, 3.784, -15.408], [-1.528, 5.723, -15.406], [-2.533, 4.751, -14.073], [-5.804, 7.923, -14.091], [0.661, 1.428, -14.05], [-7.583, 8.592, -13.449], [-3.371, 10.117, -13.095], [-0.271, 6.983, -13.091], [2.849, 3.96, -12.941], [-7.022, 8.975, -11.762], [1.899, 6.198, -11.368], [-2.096, 7.081, -11.048], [2.229, 2.092, -10.849], [-2.24, 11.299, -10.79], [-0.211, 2.254, -9.503], [-4.341, 6.718, -9.408], [-4.494, 11.182, -9.154], [0.044, 6.646, -9.191], [0.032, 8.888, -7.796], [-4.465, 8.904, -7.789], [-0.021, 0.127, -7.844], [-0.019, 4.378, -7.826], [-2.234, 8.936, -6.376], [-6.702, 8.936, -6.376], [2.234, 4.468, -6.376], [-2.234, 4.468, -6.376], [-2.234, 6.702, -4.653], [-6.702, 6.702, -4.653], [2.234, 2.234, -4.653], [2.234, 6.702, -4.653], [0.0, 6.702, -2.929], [-4.468, 6.702, -2.929], [-4.468, 11.169, -2.929], [0.0, 2.234, -2.929], [0.0, 8.936, -1.464], [-4.468, 8.936, -1.464], [0.0, 0.0, -1.464], [0.0, 4.468, -1.464], [-2.234, 8.936, 0.0], [-6.702, 8.936, 0.0], [2.234, 4.468, 0.0], [-2.234, 4.468, 0.0], [-2.234, 6.702, 1.724], [-6.702, 6.702, 1.724], [2.234, 2.234, 1.724], [2.234, 6.702, 1.724], [0.0, 6.702, 3.447], [-4.468, 6.702, 3.447], [-4.468, 11.169, 3.447], [0.0, 2.234, 3.447], [0.0, 8.936, 4.912], [-4.468, 8.936, 4.912], [0.0, 0.0, 4.912], [0.0, 4.468, 4.912], [-2.234, 8.936, 6.376], [-6.702, 8.936, 6.376], [2.234, 4.468, 6.376], [-2.234, 4.468, 6.376], [-2.344, 6.745, 8.083], [-6.795, 6.753, 8.162], [2.226, 2.201, 8.165], [2.293, 6.763, 8.168], [-0.087, 6.088, 9.636], [-4.457, 6.162, 9.756], [-4.466, 10.803, 9.863], [0.002, 2.218, 9.918], [3.919, 4.273, 10.427], [-3.254, 6.89, 11.847], [-0.706, 7.495, 11.951], [2.341, 4.02, 12.532], [0.359, 5.486, 13.214], [-0.668, 1.341, 13.606], [-1.57, 3.718, 14.093], [-7.165, 9.455, 14.158], [-4.59, 6.802, 14.126], [0.76, 5.894, 15.132], [-2.084, 8.758, 15.172], [-5.181, 11.886, 15.324], [-1.11, 9.888, 16.357], [-3.218, 7.796, 16.377], [-4.024, 12.907, 16.382], [-6.221, 10.749, 16.444], [1.805, 6.902, 16.45], [-0.236, 4.834, 16.463], [3.335, 5.424, 16.5], [1.237, 3.328, 16.513], [-2.602, 11.376, 16.493], [0.365, 8.404, 16.526], [-1.74, 6.309, 16.524], [-4.711, 9.287, 16.489], [2.246, 4.422, 17.898], [-3.639, 10.303, 17.862], [-0.656, 7.323, 17.917], [-1.44, 3.63, 17.938], [-4.41, 6.593, 17.873], [-7.388, 9.584, 17.891], [-6.272, 10.705, 19.3], [-0.279, 4.772, 19.33], [-3.326, 7.699, 19.281], [1.158, 3.235, 19.389], [-1.828, 6.213, 19.386], [-4.803, 9.192, 19.367], [-8.51, 8.454, 19.305], [-2.574, 2.482, 19.317], [-5.536, 5.484, 19.298], [-1.038, 1.038, 19.38], [-4.023, 4.016, 19.389], [-7.001, 6.988, 19.36], [0.056, 2.134, 20.827], [-2.924, 5.118, 20.82], [-5.903, 8.083, 20.805], [-5.16, 11.814, 20.819], [0.802, 5.859, 20.845], [-2.182, 8.83, 20.81], [-8.473, 8.511, 22.263], [-2.475, 2.582, 22.302], [-5.49, 5.51, 22.252], [-1.073, 1.013, 22.247], [-4.039, 3.987, 22.24], [-7.026, 6.967, 22.212], [-6.323, 10.66, 22.264], [-0.381, 4.676, 22.291], [-3.313, 7.68, 22.249], [1.177, 3.264, 22.245], [-1.79, 6.236, 22.239], [-4.791, 9.2, 22.223]]}}, {"contact_face": "(100)", "contact_strains_percent": [5.9, 5.9], "area_angstrom2": 39.9, "formula": "Cd9Nb20O26Te16Zn8", "electron_barrier_eV": 1.02, "hole_barrier_eV": 0.46, "interface_energy_J_per_m2": -0.65, "k_mesh": [4, 4, 1], "largest_force_eV_per_angstrom": 0.275, "relaxation_settled": false, "thickest_mixed_layer_angstrom": 0.0, "contact_atoms": 46, "contact_atoms_over_3.6_angstrom_from_the_semiconductors": 36, "structure_from_the_learned_potential": {"lattice_angstrom": [[4.468, 4.468, 0.0], [-4.468, 4.468, 0.0], [1.06, -2.979, 42.859]], "species": ["Nb", "Nb", "O", "O", "O", "O", "O", "O", "Nb", "O", "O", "Cd", "Cd", "Te", "Te", "Zn", "Zn", "Te", "Te", "Cd", "Cd", "Te", "Te", "Zn", "Zn", "Te", "Te", "Cd", "Cd", "Te", "Te", "Zn", "Zn", "Te", "Te", "Cd", "Cd", "Te", "Te", "Zn", "Zn", "Te", "Te", "Cd", "Nb", "O", "O", "O", "O", "Nb", "Nb", "Nb", "Nb", "O", "O", "O", "O", "O", "O", "Nb", "Nb", "Nb", "Nb", "Nb", "Nb", "O", "O", "O", "O", "O", "O", "Nb", "Nb", "Nb", "Nb", "Nb", "Nb", "O", "O"], "cartesian_positions_angstrom": [[1.137, 7.038, -14.664], [1.31, 2.215, -14.815], [-1.101, 6.78, -14.76], [-1.391, 2.332, -14.827], [-3.297, 4.531, -14.727], [1.085, 4.342, -14.632], [1.02, 2.465, -12.78], [0.927, 6.403, -12.863], [0.603, 4.377, -12.57], [-1.142, 4.406, -11.938], [1.814, 4.524, -11.251], [-2.137, 2.36, -10.965], [-2.129, 6.364, -11.029], [0.023, 6.772, -9.295], [0.073, 2.179, -9.277], [-0.024, 0.012, -7.795], [0.026, 4.481, -7.873], [2.234, 4.468, -6.376], [-2.234, 4.468, -6.376], [2.234, 2.234, -4.653], [2.234, 6.702, -4.653], [0.0, 6.702, -2.929], [0.0, 2.234, -2.929], [0.0, 0.0, -1.464], [0.0, 4.468, -1.464], [2.234, 4.468, 0.0], [-2.234, 4.468, 0.0], [2.234, 2.234, 1.724], [2.234, 6.702, 1.724], [0.0, 6.702, 3.447], [0.0, 2.234, 3.447], [0.0, 0.0, 4.912], [0.0, 4.468, 4.912], [2.234, 4.468, 6.376], [-2.234, 4.468, 6.376], [2.245, 2.233, 8.097], [2.245, 6.706, 8.13], [-0.015, 6.677, 9.824], [0.032, 2.209, 9.825], [0.113, 4.435, 11.306], [4.372, 4.434, 11.308], [-2.225, 4.27, 12.713], [2.242, 4.807, 12.812], [2.238, 2.352, 13.811], [-2.229, 3.799, 15.665], [0.225, 8.275, 15.804], [-0.217, 3.802, 15.8], [-2.229, 5.899, 15.814], [2.242, 6.279, 15.814], [-0.176, 3.815, 17.682], [0.19, 8.286, 17.686], [2.24, 6.221, 17.692], [-2.223, 5.849, 17.72], [0.005, 1.565, 17.773], [0.006, 6.032, 17.773], [-2.226, 6.036, 19.87], [2.243, 6.018, 19.856], [0.02, 3.794, 19.855], [-0.002, 8.263, 19.862], [2.246, 3.799, 19.909], [-2.224, 3.793, 19.72], [-2.226, 6.196, 21.922], [2.248, 5.864, 21.906], [0.179, 3.797, 21.905], [-0.156, 8.261, 21.914], [0.008, 1.567, 21.924], [0.007, 6.032, 21.926], [-2.233, 6.038, 24.024], [2.241, 6.044, 23.973], [0.011, 3.805, 23.977], [0.012, 8.27, 23.995], [2.239, 3.791, 23.904], [-2.222, 3.826, 24.088], [-2.271, 5.843, 26.142], [2.226, 6.193, 26.029], [-0.115, 3.811, 26.077], [0.144, 8.246, 26.084], [0.002, 1.553, 26.054], [-0.013, 6.038, 26.061]]}, "structure_relaxed_in_r2scan": {"lattice_angstrom": [[4.468, 4.468, 0.0], [-4.468, 4.468, 0.0], [0.969, -3.498, 42.695]], "species": ["Nb", "Nb", "O", "O", "O", "O", "O", "O", "Nb", "O", "O", "Cd", "Cd", "Te", "Te", "Zn", "Zn", "Te", "Te", "Cd", "Cd", "Te", "Te", "Zn", "Zn", "Te", "Te", "Cd", "Cd", "Te", "Te", "Zn", "Zn", "Te", "Te", "Cd", "Cd", "Te", "Te", "Zn", "Zn", "Te", "Te", "Cd", "Nb", "O", "O", "O", "O", "Nb", "Nb", "Nb", "Nb", "O", "O", "O", "O", "O", "O", "Nb", "Nb", "Nb", "Nb", "Nb", "Nb", "O", "O", "O", "O", "O", "O", "Nb", "Nb", "Nb", "Nb", "Nb", "Nb", "O", "O"], "cartesian_positions_angstrom": [[1.134, 7.068, -14.718], [1.372, 2.274, -14.806], [-1.102, 6.818, -14.753], [-1.361, 2.399, -14.852], [-3.263, 4.575, -14.759], [1.156, 4.344, -14.617], [1.048, 2.513, -12.818], [0.95, 6.417, -12.877], [0.617, 4.441, -12.542], [-1.133, 4.424, -11.912], [1.791, 4.538, -11.208], [-2.162, 2.446, -10.976], [-2.155, 6.381, -11.027], [0.022, 6.784, -9.29], [0.06, 2.171, -9.28], [-0.03, 0.012, -7.79], [0.035, 4.482, -7.887], [2.234, 4.468, -6.376], [-2.234, 4.468, -6.376], [2.234, 2.234, -4.653], [2.234, 6.702, -4.653], [0.0, 6.702, -2.929], [0.0, 2.234, -2.929], [0.0, 0.0, -1.464], [0.0, 4.468, -1.464], [2.234, 4.468, 0.0], [-2.234, 4.468, 0.0], [2.234, 2.234, 1.724], [2.234, 6.702, 1.724], [0.0, 6.702, 3.447], [0.0, 2.234, 3.447], [0.0, 0.0, 4.912], [0.0, 4.468, 4.912], [2.234, 4.468, 6.376], [-2.234, 4.468, 6.376], [2.237, 2.24, 8.081], [2.236, 6.71, 8.107], [-0.015, 6.659, 9.817], [0.02, 2.193, 9.814], [0.106, 4.405, 11.274], [4.368, 4.408, 11.272], [-2.232, 4.474, 12.708], [2.238, 4.849, 12.764], [2.261, 2.508, 14.052], [-2.229, 3.468, 15.445], [0.278, 7.816, 15.756], [-0.272, 3.358, 15.769], [-2.213, 5.569, 15.74], [2.245, 6.029, 15.886], [-0.027, 3.482, 17.644], [0.065, 7.949, 17.641], [2.251, 5.621, 17.704], [-2.224, 5.492, 17.656], [0.023, 1.129, 17.718], [0.009, 5.594, 17.717], [-2.199, 5.607, 19.782], [2.264, 5.607, 19.785], [-0.001, 3.348, 19.76], [-0.016, 7.806, 19.752], [2.216, 3.366, 19.686], [-2.245, 3.424, 19.731], [-2.282, 5.53, 21.832], [2.232, 5.566, 21.807], [0.079, 3.413, 21.809], [0.087, 7.829, 21.792], [0.015, 1.112, 21.807], [0.024, 5.589, 21.789], [-2.19, 5.593, 23.893], [2.275, 5.623, 23.874], [-0.016, 3.325, 23.854], [-0.032, 7.833, 23.852], [2.188, 3.361, 23.83], [-2.3, 3.389, 23.849], [-2.3, 5.444, 26.033], [1.885, 5.629, 25.888], [0.119, 3.202, 25.939], [0.058, 7.878, 25.94], [0.083, 1.092, 25.892], [-0.104, 5.6, 25.883]]}}], "notes_on_the_results": {"notes": ["in cell 1 the two interfaces together are rich in the semiconductor's anions, as the search could choose among a face's endings and add atoms; a real contact with fewer to draw on could have another barrier", "the relaxation of cell 2 stopped before it had settled, so those values aren't a fully relaxed interface's", "at electron barriers under 0.16 eV the Fermi level is inside r²SCAN's own conduction band, whose electrons may hold the barrier up", "at hole barriers under −0.02 eV the Fermi level is inside r²SCAN's own valence band, whose holes may hold the barrier up", "a negative interface energy may mean that the two crystals gain by reacting, or may come from where a free chemical potential was put in its range. The barrier is that of the arrangements found, and another search could give a different one", "the search could add or remove atoms at the chemical potentials given, as if from a reservoir, and the interface energy includes what that gained; had the two crystals been their only source, with pure elements left over or the alloy's proportions shifted, the same cells would give 1.83 J/m², or less if those elements reacted in turn", "along (001) this ordered alloy is a stack of pure planes, and the search tried only three of each face's four endings, so which parent compound's layer meets the contact, and a surplus of up to a plane, may come from that limit or from only a slight preference"]}, "run_times": ["structure search with the learned potential PET-MAD, 3 runs (79 to 176 atoms): 456 to 906 s each on 16 vCPUs (AMD EPYC).", "r²SCAN relaxation in our DFT code, 2 runs (79 to 142 atoms): 800 to 889 s each on 16 vCPUs (AMD EPYC, Intel Xeon).", "r²SCAN single point in our DFT code (142 atoms): 616 s on 16 vCPUs (AMD EPYC).", "r²SCAN single point in our DFT code (79 atoms): 105 s on 16 vCPUs (AMD EPYC)."]}